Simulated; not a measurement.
{"formula": "Sr2Cu(PO4)2", "space_group": "C2/m", "property": "band gap and magnetic moments under pressure", "method": {"name": "r²SCAN, from cells of slightly less and more volume with the shape and atoms relaxed, at 0 K", "program": "dft", "known_error": "In our tests of r²SCAN on nine mostly stiff crystals without moments, the gap's dE/d ln V was on average 1.0 eV from the measured one and its dE/dP 7 meV per GPa, though a soft crystal's error per GPa can be many times that, and those tests say nothing of a magnet's slopes."}, "notes": ["The remaining notes are on the crystal's structure and ground state.", "r²SCAN can choose the wrong magnetic order, or give one to a crystal that really has none."], "caution": "Some of these results are doubtful; see the notes after them.", "structure": {"cell": {"a": 11.535, "b": 5.081, "c": 6.577, "beta": 106.52}, "sites": [["Sr", "4i", 0.3287, 0, 0.2836], ["Cu", "2a", 0, 0, 0], ["P", "4i", 0.3576, 0, 0.7914], ["O", "4i", 0.2288, 0, 0.6403], ["O", "4i", 0.451, 0, 0.6696], ["O", "8j", 0.1301, 0.2547, 0.061]], "relaxed_in": "r²SCAN", "starting_structure": "a calculated one from the Materials Project"}, "values": {"gap_slope_with_pressure_meV_per_GPa": 8.6, "gap_slope_with_log_volume_eV": -0.62, "least_direct_gap_slope_with_log_volume_eV": -0.76, "log_moment_slope_with_log_volume": 0.07, "hydrostatic_bulk_modulus_GPa": 71.6}, "ground_state": {"method": "r²SCAN", "program": "dft", "energy_above_hull_meV_per_atom": 0, "band_gap_eV": 1.88, "magnetic_order": "antiferromagnetic"}, "notes_on_the_results": {"notes": ["With 2% less and more volume (steps of 0.02 in ln V), and the shape and atoms relaxed, in the same magnetic order, the pressure changes by +1.50 and −1.36 GPa, which is a bulk modulus of 71.6 GPa. Each 1% of volume changes a by 0.30%, b by 0.21% and c by 0.46%, and the angles too.", "The r²SCAN gap changes by +12 meV when squeezed and by −13 meV when stretched, so dE/d ln V is −0.62 eV and dE/dP is 8.6 meV per GPa.", "The least direct gap changes by +15 meV when squeezed and by −16 meV when stretched, so its dE/d ln V is −0.76 eV and its dE/dP is 10.7 meV per GPa.", "The integral of the spin density's size, which is 0.08 μB per atom, changes by −0.13% when squeezed and by +0.13% when stretched, so d ln m/d ln V is 0.07.", "A slope of under 1 eV in the volume is within the method's error, so even its sign is unsure.", "The remaining notes are on the crystal's structure and ground state.", "Without a U, the gap in r²SCAN of a compound with moments on an open d shell can be several times too narrow."]}, "run_times": {"this_property": ["r²SCAN relaxation in a fixed cell, 11 runs (26 atoms, 108 k-points, spin-polarised): from 25 s (4 steps) to 82 s (5 steps) on 16 vCPUs (AMD EPYC), summing to 7.8 min.", "r²SCAN single point with band energies, 3 runs (26 atoms, 108 k-points, bands at 79 k-points, spin-polarised): 32 to 33 s each on 16 vCPUs (AMD EPYC), summing to 97 s.", "Together these used 2.5 vCPU-hours."]}}